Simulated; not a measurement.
{"formula": "KBrCl2", "space_group": "P2_1/c", "property": "orbital make-up of the electronic states", "method": {"name": "r²SCAN+rVV10, with Löwdin's projections of the states", "program": "our DFT code", "known_error": "In our tests on 61 crystals, our DFT code and VASP agreed within 0.05 eV on a centre and 1 point on a share nine times in ten, but another choice of orbitals often changes a share by 10 to 60% of itself, and typically moves a centre by 0.1 eV, or by 0.3 for an early metal's d and 0.7 for a metal's p."}, "notes": ["Our DFT code projects the states on free atoms' orbitals, made orthogonal by Löwdin's method, and our own script averages over energy, so counts and shares are approximate.", "A shell's centre is the mean energy of the middle 80% of its filled states, over all its element's atoms, and its marks are the means around their 10% and 90% points. Its count includes its share of the bonds, so a formally empty shell has one too.", "Energies are from the valence-band top, and states are counted down to −17 eV. A shell may have gaps between its marks, so its centre is a mean and needn't be a level. Weight in a distant band can pull a mark far out, and the centre too.", "The shares of the highest filled and the lowest empty state are means over any states that are degenerate with them. Those within 0.3 eV can differ, since a flatter band nearby can outweigh that state.", "The rest of the states lies in shells that aren't named, such as most elements' outer s, or in no orbital, as between the atoms. Most metals' empty p shells aren't projected on, so their neighbours' counts and shares take in part of that weight.", "These states are calculated without spin–orbit coupling, which would split Br 4p.", "The remaining notes are on the crystal's structure and ground state.", "The gap of a halide in r²SCAN+rVV10 is typically 25 to 35% too narrow, by our tests."], "caution": "The crystal's structure or ground state is in some doubt; see the notes after the results.", "values": {"filled_shells": {"K 3p": {"electrons_per_atom": 6.0, "centre_eV": -11.56, "lower_mark_eV": -11.6, "upper_mark_eV": -11.5}, "Br 4p": {"electrons_per_atom": 4.9, "centre_eV": -1.85, "lower_mark_eV": -4.8, "upper_mark_eV": -0.1}, "Cl 3p": {"electrons_per_atom": 5.4, "centre_eV": -1.58, "lower_mark_eV": -3.8, "upper_mark_eV": -0.3}}, "shares_within_0.3_eV_of_the_valence_band_top_percent": {"Cl 3p": 50, "Br 4p": 49, "the rest": 1}, "shares_within_0.3_eV_of_the_conduction_band_bottom_percent": {"Br 4p": 48, "Cl 3p": 44, "the rest": 8}, "shares_of_the_highest_filled_state_percent": {"Cl 3p": 52, "Br 4p": 48, "the rest": 1}, "shares_of_the_lowest_empty_state_percent": {"Br 4p": 47, "Cl 3p": 42, "the rest": 11}}, "structure": {"cell": {"a": 8.428, "b": 9.75, "c": 11.753, "beta": 105.5}, "sites": [["K", "4e", 0.0225, 0.1865, 0.4002], ["K", "4e", 0.446, 0.1153, 0.186], ["Br", "4e", 0.152, 0.5139, 0.3833], ["Br", "4e", 0.286, 0.5721, 0.919], ["Cl", "4e", 0.0644, 0.1804, 0.147], ["Cl", "4e", 0.2722, 0.024, 0.6049], ["Cl", "4e", 0.37, 0.1568, 0.9114], ["Cl", "4e", 0.2916, 0.6608, 0.7287]], "relaxed_in": "r²SCAN+rVV10", "starting_structure": "a calculated one from the Open Quantum Materials Database"}, "ground_state": {"method": "r²SCAN+rVV10", "program": "our DFT code", "energy_above_hull_meV_per_atom": 0, "magnetic_order": "none"}, "notes_on_the_results": {"notes": ["The highest energy at which K 3p holds most of the states is −11.42 eV, and the next band begins 6.70 eV above that.", "The remaining notes are on the crystal's structure and ground state.", "The crystal's relaxation moved far from the starting structure."]}, "run_times": {"this_property": ["Our DFT code, r²SCAN+rVV10 single point with density of states (32 atoms, 3×3×3 k-mesh, 210-point k-mesh for the density of states): 50 s on 16 vCPUs (AMD EPYC)."]}}